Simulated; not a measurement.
{"formula": "PaSnSe3", "space_group": "P2_1/m", "property": "magnetic ground state among collinear orders", "method": {"name": "r²SCAN+rVV10", "program": "dft", "known_error": "On compounds of Ce, Yb and the actinides in our tests, it told rightly whether a magnet has a net moment or is an antiferromagnet in 29 of 41, and gave moments to 30 of 43 that have no magnetic order. Its competing phases and elements may have used any of our builds. Put on one zero, their energies agreed within 0.13 meV per atom in nine of ten, but about one magnetic run in fifty ended in another state."}, "notes": ["The moments are spins alone, and a site's is that within a sphere whose radius is about 0.4 of its atom's shortest bond.", "The values with spin–orbit coupling rest on a further run, with no atom moved and the spins started along c. All the others leave it out.", "Few compounds of Pa have been made, so a missing competing phase is likelier than usual.", "A partly filled 5f shell has several states in r²SCAN, and a calculation can end in one that is up to 0.1 eV per atom above the lowest, with another gap and another ranking of the magnetic orders.", "The moments on protactinium are the spins alone, without the orbital moment, which opposes the spin and is usually as large or larger. The real moments on protactinium, and their order, may be quite different, or they may vanish.", "r²SCAN puts the filled 5f levels of protactinium too high and the empty ones too low, so the real gap may be much wider than r²SCAN's.", "The ground state's band edges weren't searched for again with spin–orbit coupling, so its gap with that may be too wide. The ground state's two gaps alone don't show whether spin–orbit coupling has inverted the bands.", "With spin–orbit coupling a gap in r²SCAN+rVV10 is usually too narrow, unless the bands are inverted, so it needn't be nearer the real one than the gap without."], "caution": "Some of these results are doubtful; see the notes after them.", "values": {"magnetic_order": "antiferromagnetic", "kind_of_order_is_decided_in_this_method": true, "net_moment_μB_per_formula_unit": 0.0, "site_moments_μB": {"Pa": [0.94, -0.94]}, "with_spin_orbit": {"sizes_of_spin_moments_μB": {"Pa": 0.83}}, "without_it_on_the_same_k_points": {"sizes_of_spin_moments_μB": {"Pa": 0.93}}, "list_of_orders_from_another_structure_or_filling": [{"order": "spins opposed in all of the Pa–Pa pairs at 4.08 Å, half at 4.34 Å, half at 4.62 Å, half at 7.22 Å, none at 7.27 Å and half at 9.35 Å", "energy_meV_per_magnetic_atom": -30}, {"order": "the ground state's order (spins opposed in all of the Pa–Pa pairs at 4.08 Å, half at 4.34 Å, half at 4.62 Å, half at 7.22 Å, all at 7.27 Å and half at 9.35 Å)", "energy_meV_per_magnetic_atom": -30}, {"order": "parallel spins", "energy_meV_per_magnetic_atom": 0}, {"order": "spins opposed in none of the Pa–Pa pairs at 4.08 Å, none at 4.34 Å, none at 4.62 Å, none at 7.22 Å, none at 7.27 Å and all at 9.35 Å", "energy_meV_per_magnetic_atom": 1.0}]}, "structure": {"cell": {"a": 7.23, "b": 4.194, "c": 11.349, "beta": 108.04}, "sites": [["Pa", "2e", 0.2224, 0.25, 0.4176], ["Sn", "2e", 0.1831, 0.25, 0.8977], ["Se", "2e", 0.0717, 0.25, 0.6334], ["Se", "2e", 0.0734, 0.25, 0.1409], ["Se", "2e", 0.5538, 0.25, 0.6412]], "relaxed_in": "r²SCAN+rVV10", "starting_structure": "a calculated one from the Alexandria database"}, "ground_state": {"method": "r²SCAN+rVV10", "program": "dft", "energy_above_hull_meV_per_atom": 83}, "notes_on_the_results": {"notes": ["By their coarse meshes of k-points, the list's energies can be several meV off.", "Spins are opposed in all of the Pa–Pa pairs at 4.19 Å and in half at 4.40 Å. The spins form alternating (110) layers, 3.6 Å apart.", "This is the lowest state found from 11 collinear starts. The list's distances and energies, per Pa, are from rougher runs with fewer k-points, on the structure to which parallel spins first relaxed. With the two compared states relaxed and with the full k-points, this state lies 2.4 meV per Pa below parallel spins. The order that is lowest in the list has no final run to set against this one, so the pattern of the opposed spins is in doubt. The list leaves out further states, from +4.6 up. In the list, the states at 0 and +1.0 are metals.", "Parallel spins gain 57 meV per Pa in another structure, to which an opposed order led, and the comparison allows for that. Much of that gain may come from another filling of the f orbitals, and not from the atoms' moves.", "The list is from before parallel spins gained 57 meV per Pa, so its differences hold much of that gain, and aren't couplings of the spins."]}}